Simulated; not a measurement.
{"formula": "Ti4FeCu", "space_group": "P4/mmm", "property": "orbital make-up of the electronic states", "method": {"name": "r²SCAN, with Löwdin's projections of the states", "program": "our DFT code", "known_error": "In our tests on 61 crystals, our DFT code and VASP agreed within 0.05 eV on a centre and 1 point on a share nine times in ten, but another choice of orbitals often changes a share by 10 to 60% of itself, and typically moves a centre by 0.1 eV, or by 0.3 for an early metal's d and 0.7 for a metal's p."}, "notes": ["Our DFT code projects the states on free atoms' orbitals, made orthogonal by Löwdin's method, and our own script averages over energy, so counts and shares are approximate.", "A shell's centre is the mean energy of the middle 80% of its filled states, over all its element's atoms, and its marks are the means around their 10% and 90% points. Its count includes its share of the bonds, so a formally empty shell has one too.", "Energies are from the Fermi level, and states are counted down to −12 eV, or −17 for Ti 3d. A shell may have gaps between its marks, so its centre is a mean and needn't be a level. Weight in a distant band can pull a mark far out, and the centre too.", "Densities of states are of both spins, and are converged to about 5%, except beside narrow peaks and in dips. Those at the Fermi level are averaged over about 0.1 eV, so beside a steep edge they take in its tail.", "The rest of the states lies in shells that aren't named, such as most elements' outer s, or in no orbital, as between the atoms. Most metals' empty p shells aren't projected on, so their neighbours' counts and shares take in part of that weight.", "The remaining notes are on the crystal's structure and ground state.", "r²SCAN puts the magnetic metals Cr, Fe and Co too low in energy beside many of their compounds, so one that has been made can seem unstable, most of all where that element is among its competing phases."], "values": {"filled_shells": {"Ti 3d": {"electrons_per_atom": 3.0, "centre_eV": -1.36, "lower_mark_eV": -3.3, "upper_mark_eV": -0.3}, "Fe 3d": {"electrons_per_atom": 7.0, "centre_eV": -1.8, "lower_mark_eV": -2.9, "upper_mark_eV": -0.7}, "Cu 3d": {"electrons_per_atom": 9.7, "centre_eV": -3.44, "lower_mark_eV": -4.0, "upper_mark_eV": -2.5}}, "states_at_the_fermi_level_per_eV_per_atom": 0.57, "mean_states_per_eV_per_atom_in_ranges_from_the_fermi_level": {"−1.5 to 0 eV": 1.25, "−0.3 to 0 eV": 0.93, "0 to 0.3 eV": 0.54, "0 to 1.5 eV": 0.92}, "shares_at_the_fermi_level_percent": {"Ti 3d": 63, "Fe 3d": 12, "Cu 3d": 2, "the rest": 22}, "states_at_the_fermi_level_per_eV_per_atom_of_its_element": {"Ti 3d": 0.54, "Fe 3d": 0.42, "Cu 3d": 0.079}}, "structure": {"cell": {"a": 2.941, "c": 10.161}, "sites": [["Ti", "2g", 0, 0, 0.3303], ["Ti", "2h", 0.5, 0.5, 0.1447], ["Fe", "1a", 0, 0, 0], ["Cu", "1d", 0.5, 0.5, 0.5]], "relaxed_in": "r²SCAN", "starting_structure": "a calculated one from the Open Quantum Materials Database"}, "ground_state": {"method": "r²SCAN", "program": "our DFT code", "energy_above_hull_meV_per_atom": 36, "magnetic_order": "none"}, "notes_on_the_results": {"notes": ["Within 1.5 eV of the Fermi level the density of states, per eV and atom and averaged over about 0.1 eV, is highest (2.27) at −0.50 eV. It stays above half of that from −0.68 to −0.23 eV. Within 1.5 eV of the Fermi level it is lowest (0.52) at +0.10 eV."]}, "run_times": {"this_property": ["Our DFT code, r²SCAN single point with density of states (6 atoms, 576 k-points, 3,388-point k-mesh for the density of states): 42 s on 4 vCPUs (AMD EPYC)."]}}